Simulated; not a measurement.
{"formula": "Hf2ON2", "space_group": "P1", "property": "effective masses", "method": {"name": "r²SCAN without spin–orbit coupling or phonons, as the bare bands' conductivity masses, averaged over each edge's carriers at 300 K", "program": "The DFT code and BoltzTraP2 26.3.1", "known_error": "In our tests against HSE06 with spin–orbit coupling, r²SCAN's mean masses were 8% off for the electrons of 12 semiconductors and 13% off for the holes of nine, which were mostly too light."}, "notes": ["A carrier's mass is the harmonic mean over directions.", "The distance to the next band is the least at one k-point, among the states within 0.1 eV of the edge.", "Coordinates of k are in the reciprocal axes of the conventional cell.", "The remaining notes are on the crystal's structure and ground state.", "The gap in r²SCAN is typically 20 to 30% too narrow, by our tests."], "structure": {"cell": {"a": 8.683, "b": 8.705, "c": 8.712, "alpha": 109.57, "beta": 109.33, "gamma": 109.35}, "sites": [["Hf", "1a", 0, 0, 0], ["Hf", "1a", 0.0003, 0.4916, 0.4921], ["Hf", "1a", 0.0369, 0.7438, 0.2164], ["Hf", "1a", 0.2193, 0.9604, 0.6694], ["Hf", "1a", 0.2466, 0.1957, 0.4626], ["Hf", "1a", 0.2621, 0.709, 0.9718], ["Hf", "1a", 0.2957, 0.469, 0.247], ["Hf", "1a", 0.4788, 0.6843, 0.717], ["Hf", "1a", 0.5048, 0.4331, 0.934], ["Hf", "1a", 0.5065, 0.9269, 0.4266], ["Hf", "1a", 0.5469, 0.2432, 0.2115], ["Hf", "1a", 0.7193, 0.9617, 0.1769], ["Hf", "1a", 0.7478, 0.7153, 0.4523], ["Hf", "1a", 0.7673, 0.216, 0.962], ["Hf", "1a", 0.79, 0.4543, 0.7489], ["Hf", "1a", 0.9704, 0.184, 0.7107], ["O", "1a", 0.0179, 0.7496, 0.9455], ["O", "1a", 0.2104, 0.4401, 0.4549], ["O", "1a", 0.2755, 0.7613, 0.7341], ["O", "1a", 0.2937, 0.2071, 0.2332], ["O", "1a", 0.4782, 0.1553, 0.9281], ["O", "1a", 0.5274, 0.4521, 0.6781], ["O", "1a", 0.7383, 0.4704, 0.4967], ["O", "1a", 0.9931, 0.9317, 0.7363], ["N", "1a", 0.026, 0.4436, 0.721], ["N", "1a", 0.0301, 0.253, 0.9959], ["N", "1a", 0.2245, 0.2214, 0.703], ["N", "1a", 0.2389, 0.6622, 0.1839], ["N", "1a", 0.3023, 0.9864, 0.4774], ["N", "1a", 0.4758, 0.9847, 0.1961], ["N", "1a", 0.4913, 0.6747, 0.9689], ["N", "1a", 0.5161, 0.479, 0.1885], ["N", "1a", 0.5269, 0.72, 0.5061], ["N", "1a", 0.7078, 0.1802, 0.6895], ["N", "1a", 0.7224, 0.9386, 0.9143], ["N", "1a", 0.7707, 0.95, 0.4288], ["N", "1a", 0.7838, 0.4858, 0.0023], ["N", "1a", 0.8016, 0.2511, 0.2367], ["N", "1a", 0.9848, 0.6998, 0.4229], ["N", "1a", 0.9875, 0.9756, 0.2339]], "relaxed_in": "r²SCAN", "starting_structure": "a calculated one from the Materials Project"}, "values": {"electron_mass_mₑ": 0.68, "electron_masses_by_direction_mₑ": {"at 6° from [10−1]": 0.6, "at 5° from the normal to the ac plane": 0.68, "at 5° from [101]": 0.8}, "electron_density_of_states_mass_mₑ": 0.68, "effective_density_of_conduction_states_at_300_K_per_cm3": 1.4e+19, "conduction_bottom_at": "Γ", "distance_to_the_next_conduction_band_eV": 0.67, "hole_mass_mₑ": 2.9, "hole_masses_by_direction_mₑ": {"at 23° from [011]": 2.2, "at 25° from [110]": 2.9, "at 9° from [1−11]": 4.0}, "hole_density_of_states_mass_mₑ": 5.5, "effective_density_of_valence_states_at_300_K_per_cm3": 3.2e+20, "valence_top_at": "near k = (0.47, −0.47, 0.4)", "distance_to_the_next_valence_band_eV": 0.02}, "ground_state": {"method": "r²SCAN", "program": "dft", "energy_above_hull_meV_per_atom": 1, "magnetic_order": "none"}, "run_times": {"this_property": ["r²SCAN single point with band energies, 7 runs (40 atoms, 3×3×3 k-mesh): from 27 s (bands at 1 k-point) to 5.7 min (bands at 309 k-points) on 16 vCPUs (AMD EPYC), summing to 20 min.", "BoltzTraP2, band interpolation and Boltzmann transport (40 atoms, 6 bands, 644 irreducible k-points): 30 s on 4 vCPUs (AMD EPYC).", "Together these used 5.3 vCPU-hours."]}}